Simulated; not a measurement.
{"formula": "Au3InGa2", "space_group": "P2_1/m", "property": "relaxed structure and formation energy", "method": {"name": "r²SCAN", "program": "our DFT code", "known_error": "On alloys and other crystals with few anions or none in our tests, it missed measured formation enthalpies by 0.05 eV per atom and volumes by 1.5% on average. Its competing phases and elements may have used any of our builds. Put on one zero, their energies agreed within 0.13 meV per atom in nine of ten, but about one magnetic run in fifty ended in another state."}, "notes": ["DFT took every step of the relaxation. No distortion of lower symmetry was looked for, except any that an order of spins or orbitals brings, so the crystal may be unstable against one.", "The values with spin–orbit coupling rest on a further run, with no atom moved. All the others leave it out. In our tests on six compounds, our DFT code and VASP differed by 0.01 eV per atom on average in the coupling's effect on the formation energy.", "The hull is built from a list of measured and predicted phases of these elements, in the same method. Most of those were relaxed by a learned potential and then loosely by DFT, which in a few left the potential's cell as it was.", "In our tests the cohesive energies of 22 transition metals missed by 0.4 eV per atom on average, and a compound carries its elements' errors in proportion.", "The states at the Fermi level are averaged over about 0.1 eV.", "A label such as Au1 counts that element's sites, in the structure's order.", "The formation energy is relative to fcc Au, tetragonal In and α-Ga.", "Our list of phases has no other structure of this formula, so none was compared."], "structure": {"cell": {"a": 6.528, "b": 4.302, "c": 8.491, "beta": 95.46}, "sites": [["Au", "2e", 0.1727, 0.25, 0.1565], ["Au", "2e", 0.2079, 0.25, 0.4899], ["Au", "2e", 0.3026, 0.25, 0.8435], ["In", "2e", 0.5859, 0.25, 0.3465], ["Ga", "2e", 0.6973, 0.25, 0.9798], ["Ga", "2e", 0.924, 0.25, 0.6868]], "relaxed_in": "r²SCAN", "before_relaxation": {"source": "a calculated one from the Alexandria database", "space_group": "P2_1/m", "cell": {"a": 6.528, "b": 4.403, "c": 8.554, "beta": 95.93}, "sites": [["Au", "2e", 0.166, 0.25, 0.1529], ["Au", "2e", 0.2051, 0.25, 0.4892], ["Au", "2e", 0.3066, 0.25, 0.8422], ["In", "2e", 0.5863, 0.25, 0.3475], ["Ga", "2e", 0.709, 0.25, 0.9856], ["Ga", "2e", 0.9187, 0.25, 0.6868]]}}, "values": {"formation_energy_eV_per_atom": -0.182, "energy_above_hull_meV_per_atom": 58, "cohesive_energy_eV_per_atom": 3.24, "band_gap_eV": 0.0, "states_at_fermi_level_per_eV_per_atom": 0.31, "unenhanced_sommerfeld_coefficient_mJ_per_K2_per_mol_of_atoms": 0.73, "density_g_per_cm3": 11.82, "volume_Å3_per_atom": 19.78, "magnetic_order": "none", "formation_energy_with_spin_orbit_eV_per_atom": -0.192, "band_gap_with_spin_orbit_eV": 0.0, "states_at_fermi_level_with_spin_orbit_per_eV_per_atom": 0.31, "dimensions_of_bonding": 3, "is_polar": false, "nearest_neighbours_Å": {"Au–Ga": 2.61, "Au–In": 2.83}, "neighbours": {"Au1": "5 Ga (2 at 2.62, 2 at 2.64 and 1 at 3.32 Å), 2 Au at 2.82 and 2.87 Å and 1 In at 3.01 Å", "Au2": "3 Ga (1 at 2.61 and 2 at 2.72 Å), 2 Au at 2.82 and 3.01 Å and 3 In (2 at 2.83 and 1 at 2.85 Å)", "Au3": "4 Ga (2 at 2.62, 1 at 2.69 and 1 at 2.72 Å), 2 In at 2.83 Å and 2 Au at 2.87 and 3.01 Å", "In": "6 Au (4 at 2.83, 1 at 2.85 and 1 at 3.01 Å) and 2 Ga at 3.26 and 3.46 Å", "Ga1": "6 Au (4 at 2.62, 1 at 2.72 and 1 at 3.32 Å), 1 Ga at 3.01 Å and 1 In at 3.26 Å", "Ga2": "6 Au at 2.61 to 2.72 Å, 1 Ga at 3.01 Å and 1 In at 3.46 Å"}, "shortest_distances_of_other_pairs_Å": {"In–In": 3.64}, "lowest_mixture_of_other_formulas": [{"formula": "AuGa", "space_group": "Pnma", "share_of_atoms": 0.667, "formation_energy_eV_per_atom": -0.219, "structure_is_from": "the Materials Project"}, {"formula": "AuIn", "space_group": "Cmcm", "share_of_atoms": 0.333, "formation_energy_eV_per_atom": -0.28, "structure_is_from": "our own calculations"}], "energy_above_that_mixture_meV_per_atom": 58}, "notes_on_the_results": {"notes": ["No lower state came from starting with parallel spins."]}, "run_times": {"relaxation_and_ground_state": ["The learned potential PET-MAD, first guess at the structure, which DFT may not use (12 atoms): 14 s on 4 vCPUs (Intel Xeon).", "Our DFT code, r²SCAN single point, 4 runs (12 atoms): from 20 s (36 k-points, spin-polarised) to 22 s (144 k-points, light settings) on 4 vCPUs, summing to 85 s.", "Our DFT code, r²SCAN single point, 6 runs (12 atoms): from 5 s (144 k-points, spin-polarised, light settings) to 15 s (360 k-points) on 16 vCPUs, summing to 66 s.", "Our DFT code, r²SCAN relaxation, 5 runs (12 atoms): from 9 s (60 k-points, 7 steps) to 32 s (160 k-points, 13 steps) on 16 vCPUs (AMD EPYC), summing to 1.8 min.", "Our DFT code, r²SCAN single point with band energies (12 atoms, 200 k-points, bands at 276 k-points): 18 s on 16 vCPUs (AMD EPYC).", "Our DFT code, r²SCAN single point with density of states (12 atoms, 80 k-points, 640-point k-mesh for the density of states): 26 s on 16 vCPUs (Intel Xeon).", "Our DFT code, r²SCAN+SOC single point with density of states (12 atoms, 80 k-points, 640-point k-mesh for the density of states): 48 s on 16 vCPUs (AMD EPYC).", "Together these used 78 vCPU-minutes."]}}